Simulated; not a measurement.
{"formula": "La12Al5Sn", "space_group": "Immm", "property": "electric field gradients and quadrupole couplings", "method": {"name": "r²SCAN", "program": "dft", "known_error": "In our tests on 74 crystals, none a known magnet or with a U, 83 quadrupole couplings lay typically 10% from the measured ones, but small ones can be far off, and in four salts with nearly degenerate d orbitals Fe's Mössbauer splittings were mostly 1.6 to 3 times too large."}, "notes": ["The gradients are for atoms at rest. Vzz is the tensor's principal value of largest size. A coupling is the size of eQVzz/h, for the isotope's tabulated quadrupole moment Q (Stone, IAEA, INDC(NDS)-0833, 2021). A site's number counts its element's sites in the structure's order.", "Spin–orbit coupling is left out, which can move the gradients at and beside Sn. In our tests it moved some heavy elements' by next to nothing, and Bi's in Bi₂Se₃ by over half.", "At La1, La2, La3 and Sn, a coarser mesh of k-points may change the gradient by up to a quarter, or by 0.04 × 10²¹ V/m² where it is small.", "The gradients are those of the magnetic state, whose order, uneven filling of the orbitals or slight distortion can give a site a gradient or an asymmetry that the structure's symmetry forbids. Where it makes a site's atoms differ, the largest is given. An NQR line leaves out the hyperfine field of that order, which would split it."], "caution": "Some of these results are doubtful; see the notes after them.", "values": {"sites": {"La1": {"Vzz_1e21_V_per_m2": -8.57, "asymmetry": 0.86, "isotope": "139La", "quadrupole_coupling_size_MHz": 42.7, "highest_NQR_line_MHz": 8.43}, "La2": {"Vzz_1e21_V_per_m2": 14.3, "asymmetry": 0.19, "isotope": "139La", "quadrupole_coupling_size_MHz": 71.4, "highest_NQR_line_MHz": 15.2}, "La3": {"Vzz_1e21_V_per_m2": -14.4, "asymmetry": 0.24, "isotope": "139La", "quadrupole_coupling_size_MHz": 71.9, "highest_NQR_line_MHz": 15.3}, "Al1": {"Vzz_1e21_V_per_m2": -0.39, "asymmetry": 0.61, "Vzz_axis": "along b", "isotope": "27Al", "quadrupole_coupling_size_MHz": 1.38, "highest_NQR_line_MHz": 0.391}, "Al2": {"Vzz_1e21_V_per_m2": 1.71, "asymmetry": 0.08, "Vzz_axis": "along a (towards a neighbouring Al)", "isotope": "27Al", "quadrupole_coupling_size_MHz": 6.05, "highest_NQR_line_MHz": 1.81}, "Al3": {"Vzz_1e21_V_per_m2": 0.12, "asymmetry": 0.24, "Vzz_axis": "along a", "isotope": "27Al", "quadrupole_coupling_size_MHz": 0.415, "highest_NQR_line_MHz": 0.123}, "Sn": {"Vzz_1e21_V_per_m2": -7.28, "asymmetry": 0.9}}}, "structure": {"cell": {"a": 10.253, "b": 10.289, "c": 11.209}, "sites": [["La", "8l", 0, 0.2884, 0.3221], ["La", "8m", 0.1985, 0, 0.2395], ["La", "8n", 0.1796, 0.2703, 0], ["Al", "2a", 0, 0, 0], ["Al", "4e", 0.3645, 0, 0], ["Al", "4j", 0.5, 0, 0.382], ["Sn", "2c", 0.5, 0.5, 0]], "relaxed_in": "r²SCAN", "starting_structure": "a calculated one from the Alexandria database"}, "ground_state": {"method": "r²SCAN", "program": "dft", "energy_above_hull_meV_per_atom": 64, "magnetic_order": "ferromagnetic", "kind_of_order_is_decided_in_this_method": false}, "notes_on_the_results": {"notes": ["By Löwdin's projections, Al1's p orbital along the axis of Vzz holds 0.78 electrons, and the two across it 0.75 each on average; Al2's p orbital along the axis of Vzz holds 0.70 electrons, and the two across it 0.81 each on average; Al3's p orbital along the axis of Vzz holds 0.86 electrons, and the two across it 0.79 each on average. These counts move charge from anions to cations, so they compare only between sites with like neighbours, and to about 0.03 electron. In our tests an imbalance of under 0.2 electron followed the gradient poorly.", "Where the asymmetry is near 1, Vzz's sign and axis say little.", "The remaining notes are on the crystal's structure and ground state.", "The magnetic order is undecided, since the lowest states are too close to rank with confidence. DFT often gives a metal weak moments that the real one lacks, so this one's may not be real."]}, "run_times": {"this_property": ["r²SCAN single point with electric field gradients, 2 runs (18 atoms, spin-polarised): 1.7 min (192 k-points) and 1.7 min (7×7×7 k-mesh) on 16 vCPUs.", "r²SCAN single point (18 atoms, 192 k-points, spin-polarised): 2.0 min on 16 vCPUs (Intel Xeon).", "Together these used 87 vCPU-minutes."]}}